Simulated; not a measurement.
{"material": "amorphous SiO₂/largely crystalline HfO₂ with an oxide layer of 75% Tm and 25% C", "family": "dipole layers between amorphous silica and largely crystalline hafnia", "design": {"dopant": "Tm", "codopant": "C", "share": 25}, "added_cations_1e14_per_cm2": {"C": 1.81, "Tm": 5.44}, "method": "Learned potentials made this structure. NEP89 quenched the two films, and PET-MAD relaxed them, and then, with every mass set to 25 u, melted the middle of the stack at 5000 K, held it at 3200 K for 4.5 ps, cooled it to 1400 K in 9 ps and then to 100 K, and relaxed it. r²SCAN in our DFT code at 500 eV (PAW, Γ point, dipole correction) then relaxed it for up to 12 steps, towards 0.12 eV/Å. Atoms tagged 0 stayed where the potentials put them, and those tagged 2 moved as one body. The undoped stacks' and crystalline oxides' values were calculated beforehand in our DFT code, with the same PAW files. A threshold shift is the vacuum step of a blank, which is the same stack with a layer of HfO₂, less this stack's. The learned potential is poor for open 4f shells, so it melted Lu in place of Tm, and only the DFT relaxation tells the two apart. There Tm is trivalent, with its 4f electrons held in the core, so their levels are left out of the gap. In trials with C alone, no chain of bonds joined the silica to the hafnia in 12 of 16 cells. The shift of such a cell is that of two separate faces with the oxide between them, and not of a bonded gate stack. About half of the carbon was free CO₂.", "check_against_measurements": "This method missed its check: for six elements, differences between mean shifts were 0.32 V off, where 0.25 was allowed and predicting no change gives 0.44. That supports a large change's direction, and not its size. The other quantities are unchecked. No measured shift was compared for C. No measured shift was compared for Tm.", "limits": "There is no silicon channel, gate metal or fixed charge, and the layer was put at the interface by hand. The potentials have no explicit long-range electrostatics. PET-MAD's energies favour large dipoles more than r²SCAN's do, so it probably exaggerates differences between layers. The slab's free faces can set its gap. The melt's height is fixed by an assumed volume for each oxide, which the added thickness mostly repeats.", "note": "This is one small glass. Its step scatters from glass to glass by 0.6 to 1.2 V, depending on the layer, so only the mean of many is a prediction. A state's shares are as our DFT code divides it among the atoms, and another division would give other shares.", "caution": "Some of these results are doubtful; see the notes after them.", "zero_of_the_shifts": "The blank only adds HfO₂ to HfO₂, which should shift nothing, yet its vacuum step lies 0.26 ± 0.05 V from that of the stack with no layer, for an unknown cause. So the zero of these shifts is unsure by about that much, and those from the blank were mostly more negative than the measured ones.", "threshold_shift_of_all_cells_V": {"mean": -0.318, "standard_error": 0.092, "cells": 124, "mean_from_the_stack_with_no_layer": -0.047}, "r2SCAN": {"vacuum_step_hafnia_less_silica_eV": -0.821, "slab_gap_eV": 4.272, "highest_filled_state_shares": {"O": 0.95, "Si": 0.0, "Hf": 0.05, "C": 0.0, "Tm": 0.0}, "lowest_empty_state_shares": {"O": 0.56, "Si": 0.02, "Hf": 0.26, "C": 0.01, "Tm": 0.16}, "threshold_shift_V": -0.819, "largest_force_left_eV_per_angstrom": 0.06, "dopants": {"C": {"effective_coordination_number": 2.48, "oxygen_bond_angstrom": 1.224, "share_of_its_oxygens_on_Si": 0.0, "share_of_its_oxygens_on_Hf": 0.2}, "Tm": {"effective_coordination_number": 4.82, "oxygen_bond_angstrom": 2.181, "share_of_its_oxygens_on_Si": 0.28, "share_of_its_oxygens_on_Hf": 0.64}}, "Si_O_Si_bridges": 44, "oxygens_on_one_Si": 8, "O_O_bonds": 0}, "HSE06_on_that_structure": {"vacuum_step_hafnia_less_silica_eV": -0.904, "slab_gap_eV": 5.285}, "structure_from_the_learned_potentials": {"cell_angstrom": [10.5, 10.5, 29.0], "elements": "O O Si O Si O Si O O O O Si O Si O O Si O O O O O O Si O O O O Si O O O Si Si Si O O Si O O Si O Si O O Si Si O O Si O Si Si O Si Si O O O O O O O O O O O Si O O Si Si O O Hf Hf O O O Hf Hf O O O O Hf Hf O Hf O Hf Hf O O O O O O O Hf Hf O O O O O O O O O Hf Hf O O O Hf Hf O O Hf O Hf O O O O Hf O Hf Hf O Hf Hf O O O O O Hf O Hf O O O C O Tm O O O O O Tm Tm O O O Tm C O O O Tm Tm O", "tags": "000011001110110101010000001100001000010110110011101011110100011001001010111221221112122122212111212211112111122112121222212221112221122212121221111111111111111111111", "positions_angstrom": [[2.664, 7.051, 7.223], [5.564, 3.476, 7.694], [6.219, 0.589, 6.724], [2.446, 10.055, 8.634], [4.337, 4.054, 11.53], [6.656, 9.957, 9.755], [6.163, 3.412, 6.194], [1.375, 8.033, 5.19], [8.285, 9.603, 11.695], [6.803, 6.467, 9.797], [0.147, 7.098, 11.923], [8.824, 4.387, 7.012], [5.033, 5.548, 11.649], [6.156, 1.741, 12.06], [7.292, 1.156, 7.836], [1.021, 5.472, 10.028], [5.41, 6.345, 5.7], [4.208, 7.026, 9.612], [6.736, 7.254, 5.391], [0.114, 9.925, 10.074], [0.376, 8.959, 7.442], [8.032, 5.595, 7.692], [9.531, 3.603, 8.252], [0.558, 3.048, 8.274], [3.46, 4.846, 8.272], [6.916, 9.828, 5.99], [5.046, 2.898, 12.448], [6.466, 1.901, 10.463], [0.179, 8.973, 5.843], [4.008, 6.889, 5.006], [3.392, 2.081, 8.294], [5.607, 4.732, 5.376], [1.264, 4.159, 10.898], [7.649, 8.38, 6.182], [3.836, 6.4, 8.15], [9.908, 4.815, 5.871], [5.872, 1.86, 5.727], [9.536, 0.099, 11.106], [5.21, 6.528, 7.299], [1.383, 7.863, 9.591], [9.937, 3.646, 15.896], [7.77, 8.082, 7.792], [5.455, 6.79, 10.64], [9.364, 6.948, 9.596], [9.162, 8.438, 5.544], [3.307, 0.58, 7.672], [8.002, 6.804, 8.748], [10.19, 0.835, 12.376], [0.186, 4.029, 12.083], [0.934, 4.253, 5.766], [2.716, 4.104, 11.693], [4.21, 3.451, 8.558], [7.307, 0.938, 9.448], [5.827, 0.122, 12.212], [1.044, 9.275, 8.903], [6.67, 9.515, 11.324], [0.987, 2.714, 5.144], [4.637, 3.54, 10.067], [1.383, 4.032, 7.295], [1.86, 5.415, 5.132], [4.829, 0.07, 7.42], [1.147, 2.956, 9.786], [8.802, 1.084, 10.022], [2.594, 0.757, 6.217], [7.766, 3.491, 6.212], [7.393, 1.937, 13.084], [0.278, 0.039, 5.337], [2.464, 6.873, 5.603], [5.879, 8.104, 11.515], [0.528, 1.597, 7.526], [0.327, 6.908, 10.35], [1.073, 1.298, 5.996], [9.81, 2.192, 15.067], [8.472, 3.947, 16.441], [8.734, 5.177, 19.829], [2.343, 8.722, 23.573], [0.872, 8.725, 22.18], [0.189, 4.494, 14.719], [8.843, 8.734, 21.972], [2.345, 1.72, 23.572], [8.462, 8.746, 19.79], [9.991, 10.429, 20.362], [10.122, 5.157, 18.478], [1.197, 10.474, 23.994], [5.417, 1.694, 18.167], [2.344, 5.218, 23.57], [10.261, 3.472, 22.457], [10.152, 3.441, 20.384], [7.598, 5.224, 23.557], [3.642, 6.971, 23.943], [5.007, 6.973, 22.467], [3.98, 1.874, 19.577], [3.641, 10.472, 23.948], [7.128, 1.149, 16.184], [9.2, 9.835, 14.943], [9.854, 8.836, 18.359], [8.844, 1.723, 21.975], [6.04, 8.784, 19.126], [0.876, 5.221, 22.174], [5.005, 10.473, 22.47], [1.071, 3.527, 18.83], [7.698, 6.824, 19.188], [2.178, 8.904, 19.023], [1.999, 1.566, 19.317], [3.589, 8.727, 21.987], [4.761, 3.52, 20.363], [4.549, 0.057, 20.296], [10.099, 1.726, 18.372], [9.894, 7.052, 20.384], [6.119, 8.724, 22.174], [5.008, 3.472, 22.467], [6.102, 7.169, 17.842], [7.496, 8.601, 17.039], [6.121, 1.721, 22.18], [7.743, 3.42, 19.291], [10.262, 6.973, 22.456], [4.07, 8.655, 19.8], [8.894, 6.976, 23.925], [6.451, 10.471, 23.992], [7.596, 8.724, 23.559], [8.847, 5.225, 21.972], [4.018, 5.215, 19.513], [1.197, 3.473, 23.994], [8.892, 10.476, 23.936], [3.593, 1.72, 21.986], [5.73, 5.19, 18.308], [0.784, 0.041, 18.576], [4.626, 9.558, 17.001], [7.599, 1.722, 23.563], [10.259, 10.476, 22.46], [3.641, 3.468, 23.943], [6.291, 10.38, 17.604], [8.802, 1.735, 19.85], [6.121, 5.224, 22.173], [6.452, 3.476, 23.988], [1.2, 6.97, 23.988], [2.007, 5.333, 19.472], [8.892, 3.474, 23.928], [8.305, 1.002, 14.61], [3.593, 5.219, 21.987], [9.46, 8.378, 16.212], [0.875, 1.724, 22.178], [6.453, 6.975, 23.987], [7.677, 0.165, 19.241], [4.735, 5.636, 15.728], [8.055, 4.008, 10.494], [6.603, 3.426, 17.352], [1.342, 10.171, 16.776], [3.97, 7.186, 18.171], [0.84, 7.453, 16.679], [9.047, 6.977, 15.007], [5.647, 6.52, 15.885], [0.788, 6.974, 18.762], [9.869, 5.974, 13.458], [7.97, 5.155, 12.505], [4.785, 6.881, 20.447], [5.002, 4.362, 15.824], [2.72, 8.559, 16.776], [8.021, 4.573, 11.491], [0.776, 3.504, 16.865], [3.511, 5.97, 15.502], [3.185, 3.539, 18.191], [2.718, 3.87, 15.9], [0.722, 2.436, 13.417], [2.439, 2.558, 14.46]]}, "structure_after_r2SCAN": {"cell_angstrom": [10.5, 10.5, 29.0], "elements": "O O Si O Si O Si O O O O Si O Si O O Si O O O O O O Si O O O O Si O O O Si Si Si O O Si O O Si O Si O O Si Si O O Si O Si Si O Si Si O O O O O O O O O O O Si O O Si Si O O Hf Hf O O O Hf Hf O O O O Hf Hf O Hf O Hf Hf O O O O O O O Hf Hf O O O O O O O O O Hf Hf O O O Hf Hf O O Hf O Hf O O O O Hf O Hf Hf O Hf Hf O O O O O Hf O Hf O O O C O Tm O O O O O Tm Tm O O O Tm C O O O Tm Tm O", "tags": "000011001110110101010000001100001000010110110011101011110100011001001010111221221112122122212111212211112111122112121222212221112221122212121221111111111111111111111", "positions_angstrom": [[2.664, 7.051, 7.223], [5.564, 3.476, 7.694], [6.219, 0.589, 6.724], [2.446, 10.055, 8.634], [4.372, 4.044, 11.528], [6.598, 9.963, 9.741], [6.163, 3.412, 6.194], [1.375, 8.033, 5.19], [8.218, 9.55, 11.666], [6.821, 6.51, 9.81], [0.185, 6.997, 11.887], [8.824, 4.387, 7.012], [5.05, 5.54, 11.622], [6.204, 1.737, 12.078], [7.292, 1.156, 7.836], [1.082, 5.445, 9.956], [5.41, 6.345, 5.7], [4.206, 7.026, 9.607], [6.736, 7.254, 5.391], [0.118, 9.878, 10.089], [0.376, 8.959, 7.442], [8.032, 5.595, 7.692], [9.531, 3.603, 8.252], [0.558, 3.048, 8.274], [3.46, 4.846, 8.272], [6.916, 9.828, 5.99], [5.123, 2.929, 12.456], [6.496, 1.906, 10.474], [0.179, 8.973, 5.843], [4.008, 6.889, 5.006], [3.392, 2.081, 8.294], [5.607, 4.732, 5.376], [1.313, 4.141, 10.84], [7.649, 8.38, 6.182], [3.836, 6.4, 8.15], [9.908, 4.815, 5.871], [5.872, 1.86, 5.727], [9.484, 0.012, 11.077], [5.21, 6.528, 7.299], [1.406, 7.848, 9.581], [10.192, 3.276, 15.769], [7.77, 8.082, 7.792], [5.453, 6.795, 10.632], [9.398, 6.92, 9.562], [9.162, 8.438, 5.544], [3.307, 0.58, 7.672], [8.014, 6.804, 8.746], [10.077, 0.714, 12.399], [0.198, 3.958, 11.971], [0.934, 4.253, 5.766], [2.738, 4.074, 11.688], [4.21, 3.451, 8.558], [7.288, 0.928, 9.444], [5.781, 0.134, 12.197], [1.053, 9.258, 8.9], [6.595, 9.516, 11.307], [0.987, 2.714, 5.144], [4.637, 3.508, 10.067], [1.383, 4.032, 7.295], [1.86, 5.415, 5.132], [4.829, 0.07, 7.42], [1.197, 2.919, 9.758], [8.798, 1.016, 9.992], [2.594, 0.757, 6.217], [7.766, 3.491, 6.212], [7.468, 1.845, 13.067], [0.278, 0.039, 5.337], [2.464, 6.873, 5.603], [5.81, 8.112, 11.522], [0.528, 1.597, 7.526], [0.358, 6.862, 10.312], [1.073, 1.298, 5.996], [10.066, 1.814, 14.972], [8.75, 3.61, 16.322], [8.95, 4.916, 19.61], [2.467, 8.504, 23.37], [0.996, 8.507, 21.976], [0.34, 4.116, 14.529], [8.967, 8.515, 21.769], [2.469, 1.502, 23.369], [8.604, 8.469, 19.599], [10.138, 10.196, 20.161], [10.361, 4.885, 18.276], [1.321, 10.255, 23.79], [5.656, 1.491, 17.98], [2.468, 5.0, 23.367], [10.384, 3.253, 22.254], [10.338, 3.211, 20.186], [7.721, 5.005, 23.354], [3.766, 6.753, 23.739], [5.131, 6.754, 22.264], [4.188, 1.631, 19.39], [3.764, 10.253, 23.745], [7.366, 0.796, 15.979], [9.376, 9.482, 14.693], [9.962, 8.625, 18.123], [8.968, 1.504, 21.772], [6.416, 8.452, 18.961], [0.999, 5.003, 21.971], [5.128, 10.254, 22.266], [1.291, 3.288, 18.648], [7.974, 6.514, 18.813], [2.325, 8.609, 18.81], [2.192, 1.306, 19.196], [3.713, 8.508, 21.784], [4.93, 3.291, 20.173], [4.814, -0.174, 20.102], [10.306, 1.509, 18.193], [10.042, 6.832, 20.163], [6.243, 8.505, 21.97], [5.132, 3.253, 22.263], [6.323, 6.843, 17.572], [7.523, 8.373, 16.686], [6.245, 1.502, 21.977], [7.942, 3.183, 19.107], [10.386, 6.754, 22.252], [4.323, 8.476, 19.438], [9.018, 6.757, 23.722], [6.575, 10.252, 23.788], [7.72, 8.506, 23.355], [8.971, 5.006, 21.769], [4.237, 4.991, 19.301], [1.321, 3.254, 23.79], [9.016, 10.257, 23.732], [3.717, 1.501, 21.783], [5.925, 4.895, 18.085], [0.98, -0.176, 18.447], [4.634, 9.46, 17.396], [7.722, 1.503, 23.36], [10.383, 10.257, 22.257], [3.765, 3.25, 23.739], [6.513, 10.15, 17.498], [8.994, 1.514, 19.661], [6.245, 5.005, 21.969], [6.576, 3.258, 23.785], [1.323, 6.752, 23.785], [2.236, 5.114, 19.193], [9.016, 3.256, 23.725], [8.55, 0.704, 14.379], [3.717, 5.0, 21.783], [9.527, 8.103, 16.036], [0.999, 1.505, 21.974], [6.577, 6.756, 23.783], [7.868, -0.041, 19.015], [5.014, 5.165, 15.464], [8.028, 4.033, 10.416], [6.85, 3.125, 17.149], [1.642, 10.12, 16.655], [4.242, 6.947, 17.851], [1.025, 7.334, 16.454], [9.124, 6.567, 15.011], [5.865, 6.102, 15.625], [0.965, 6.753, 18.537], [10.026, 5.714, 13.399], [8.014, 5.084, 12.484], [4.907, 6.683, 20.208], [5.358, 3.905, 15.604], [2.866, 8.462, 16.561], [8.034, 4.543, 11.438], [1.075, 3.21, 16.673], [3.78, 5.394, 15.201], [3.4, 3.213, 18.031], [3.104, 3.322, 15.761], [0.874, 2.284, 13.252], [2.64, 2.15, 14.218]]}, "notes_on_the_results": {"known_limit": "Where our DFT code holds a lanthanide's 4f shell in the core, it uses pslibrary's PAW files with an added f projector. That projector was set by agreement with VASP, so a repeat in VASP isn't wholly independent. "}, "run_times": ["melt and quench of 2 cells with the learned potential PET-MAD, 64 runs (165 atoms): 2,733 to 6,020 s each on 4 vCPUs (AMD EPYC).", "r²SCAN relaxation in our DFT code, 126 runs (165 atoms): 150 to 1,183 s each on 16 vCPUs (AMD EPYC, Intel Xeon).", "HSE06 single point in our DFT code, 4 runs (165 atoms): 540 to 1,807 s each on 16 vCPUs (AMD EPYC, Intel Xeon)."]}